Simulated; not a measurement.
{"formula": "BaHgS2", "space_group": "Pmc2_1", "property": "the gap in a hybrid whose share of exact exchange follows the crystal's screening", "method": {"name": "a dielectric-dependent hybrid, starting from the crystal as relaxed in r²SCAN+rVV10", "program": "dft", "run_in": "DD-r²SCANH with spin–orbit coupling", "in_general": "DD-r²SCANH is r²SCAN with a share 1/ε∞ of exact exchange at every range. Elements beyond Ni bring spin–orbit coupling, except beside some lanthanides. Zero-point motion, narrowing wide gaps by up to 1 eV, is omitted. Allowing for both, over 39 solids (Riemelmoser et al., 2026, Nat. Commun. 17, 8323) its mean error was 0.1 eV for gaps under 4.5 eV and 0.4 above. HSE06 rivals it only below 2 eV. The DFT code gives the permittivity and the levels, and our own scripts find the band edges among them.", "caveats": ["This hybrid has no fitted number, but its authors chose r²SCAN as its base by agreement with measured band gaps, and this crystal may have been among those compared."]}, "values": {"band_gap_by_DD-r²SCANH_in_eV": 2.28, "excess_of_the_least_direct_gap_over_the_band_gap_by_DD-r²SCANH_in_eV": 0.07, "electronic_permittivity_by_r²SCAN": 6.12}, "structure": {"cell": {"a": 4.218, "b": 14.363, "c": 7.337}, "sites": [["Ba", "2a", 0, 0.1015, 0], ["Ba", "2a", 0, 0.3911, 0.3221], ["Hg", "2b", 0.5, 0.142, 0.5035], ["Hg", "2b", 0.5, 0.3523, 0.8395], ["S", "2a", 0, 0.2234, 0.6155], ["S", "2b", 0.5, 0.0159, 0.2745], ["S", "2b", 0.5, 0.262, 0.1067], ["S", "2b", 0.5, 0.4688, 0.6142]], "relaxed_in": "r²SCAN+rVV10", "starting_structure": "a measured one from the Crystallography Open Database"}, "notes_on_the_results": {"notes": ["The DFT code calculated the crystal as relaxed in r²SCAN+rVV10, with no atom moved, in the dielectric-dependent hybrid DD-r²SCANH, which here is r²SCAN with 16.3% exact exchange at every range.", "That share is the inverse of the electronic permittivity, which by perturbation theory in r²SCAN is 6.12, the mean of the principal values 6.02, 6.13 and 6.22.", "Band gap in DD-r²SCANH, with spin–orbit coupling: 2.28 eV, indirect, from a point near k = (0.06, 0, 0) to the zone-boundary point k = (0, 0.5, 0). At their nearest, the two edges' k-points lie 0.24 Å⁻¹ apart. The least direct gap is 2.35 eV, at the zone-boundary point k = (0, 0.5, 0). Without the coupling the band gap is 2.31 eV. The change that the coupling makes was found on a coarser k-mesh. Here k is in the reciprocal axes of the conventional cell."]}, "run_times": {"this_calculation": ["r²SCAN DFPT permittivity and Born charges with their ground state (16 atoms, 60 k-points, further k-points of its own for the field's response): 55 s on 16 vCPUs (AMD EPYC).", "r²SCAN-based global hybrid single point with band energies (16 atoms, 32 k-points, bands at 4 k-points): 83 s on 32 vCPUs (AMD EPYC).", "r²SCAN-based global hybrid single point with band energies (16 atoms, 8 k-points, bands at 4 k-points): 2.5 min on 16 vCPUs (Intel Xeon).", "r²SCAN+SOC single point with band energies (16 atoms, 12 k-points, with a search for the band edges over many further k-points): 23 s on 16 vCPUs (AMD EPYC).", "r²SCAN-based global hybrid+SOC single point with band energies (16 atoms, 8 k-points, bands at 3 k-points): 3.0 min on 32 vCPUs (AMD EPYC).", "Together these used 3.4 vCPU-hours."]}}